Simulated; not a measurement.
{"material": "amorphous HfO₂ on monolayer MoTe₂", "family": "amorphous insulators on monolayer channels", "design": {"channel": "MoTe2", "host": "Hf", "guest": null, "share": 0.3, "nitrogen": 0}, "what": "one periodic stack of amorphous HfO₂ and monolayer MoTe₂, with two interfaces", "formula": "Hf45Mo12H8O94Te24", "method": "A stack is periodic, with one perfect trigonal prismatic sheet of 12 formula units between the two faces of a film of the insulator. The film was melted and quenched alone by the learned potential PET-MAD, with every mass set to 25 u, and four hydrogens on each face, which extra anions balance (two H₂O in an oxide). Restraints kept it within 21 Å, the anions apart, and each hydrogen on an anion near its face. That potential, with D3's dispersion, laid the sheet on the film and set the stack's height. Then r²SCAN+rVV10 relaxed its atoms for up to about eight steps at Γ, and r²SCAN at one other k-point lined up the sheet and the film's middle by the potentials at their atoms. The insulator's edges are medians over 6 cells of the glass alone, which PET-MAD quenched and r²SCAN relaxed. They are from PBE0 with 1/ε∞ of exact exchange, in one snapshot of PET-MAD's zero-point and 300 K vibrations. The sheet is cut from the 2H crystal, as r²SCAN+rVV10 relaxes that. Its edges are the free sheet's in HSE06, each moved as spin–orbit coupling moves r²SCAN's. The code is our DFT code, but for the crystal, the spin–orbit shifts and the glass's ε∞, which are VASP's.", "check_against_measurements": {"summary": "This method failed its check, against 20 barriers for holes by photoemission on MoS₂ and WS₂ of one or more layers. A change of insulator was 1.31 eV off (root mean square), where 0.5 was allowed and predicting no change gives 1.28. The values were 1.0 eV off, and the worst, one each of TiO₂ and ZnO, 2.5 eV. Three changes of channel on silica were 0.95 eV off, against 0.57. Six conduction edges by internal photoemission were from 0.4 eV too low to 1.4 eV too high. These figures are from before hydrogen was tethered to the anions in the melt. The channel's gap, which the barrier for electrons subtracts, is unchecked, as are the density, the permittivity and the bonds.", "properties": {}}, "caveats": ["The barriers rest on the dipoles of the film's faces, which the potential and the assumed amount of hydrogen set, and the standard errors leave that out. The potential feels no long-range field, and nothing keeps a film unpolarised. So a stack's barriers are for the film's middle, between faces whose own can differ by 2 eV. An insulator that is grown on a sheet may meet it quite differently, and its screening of the sheet's gap isn't included.", "A stack has a gap if r²SCAN gives it over 0.3 eV at its one k-point. The others are averaged in, and the mean is unsound if they are the majority.", "By our own rule, a cell is partly crystallised if its cations' strongest Bragg peak is over half a perfect crystal's. Glassy ones have 0.15 to 0.4 of it, and some lie between.", "The hybrid's gaps of these glasses can miss those of real films by about 2 eV either way. Silica's is 9.9 eV against a measured 8.9 (Afanas'ev and Stesmans, 2000).", "The quick quench leaves defects in some films, such as molecules of water, or silicon with under four anions."], "this_stack": {"electron_barrier_ev": 1.944, "hole_barrier_ev": 2.913, "r2scan_gap_at_one_k_point_ev": 1.521}, "mean_of_all_stacks": {"electron_barrier_ev": 1.716, "hole_barrier_ev": 3.143, "percent_with_a_gap": 100.0}, "partly_crystallised": false, "strongest_bragg_peak_of_the_cations": 0.271, "closest_pair_across_without_hydrogen": {"atoms": "Te–O", "angstrom": 3.25}, "hydrogens_on_no_anion": 0, "quench_ps": 14.1, "structure_from_learned_potential": {"lattice_angstrom": [[12.271, 0.0, 0.0], [-6.135, 10.627, 0.0], [0.0, 0.0, 24.468]], "sites_fractional": [["Mo", 0.2133, 0.6652, 0.0693], ["Te", 0.8776, 0.3336, 0.9947], ["Te", 0.8753, 0.3308, 0.1419], ["Mo", 0.3773, 0.9981, 0.0676], ["Te", 0.0464, 0.6647, 0.9976], ["Te", 0.0458, 0.6651, 0.142], ["Mo", 0.2101, 0.1649, 0.0682], ["Te", 0.8778, 0.8307, 0.9947], ["Te", 0.8783, 0.831, 0.1404], ["Mo", 0.3755, 0.4977, 0.0678], ["Te", 0.0433, 0.1656, 0.9952], ["Te", 0.0432, 0.1648, 0.1417], ["Mo", 0.5438, 0.8315, 0.0667], ["Te", 0.209, 0.4981, 0.995], ["Te", 0.2105, 0.4977, 0.1426], ["Mo", 0.5442, 0.333, 0.0682], ["Te", 0.2102, 0.9983, 0.9947], ["Te", 0.2131, 0.9993, 0.1416], ["Mo", 0.7096, 0.6642, 0.068], ["Te", 0.3766, 0.3312, 0.9946], ["Te", 0.3766, 0.3317, 0.1414], ["Mo", 0.8771, 0.9984, 0.068], ["Te", 0.5431, 0.6634, 0.9941], ["Te", 0.5412, 0.6641, 0.1402], ["Mo", 0.7108, 0.1658, 0.0672], ["Te", 0.3761, 0.8307, 0.9941], ["Te", 0.3804, 0.8335, 0.1414], ["Mo", 0.8764, 0.4981, 0.0691], ["Te", 0.5435, 0.1659, 0.9944], ["Te", 0.5443, 0.1654, 0.1403], ["Mo", 0.046, 0.8327, 0.0686], ["Te", 0.711, 0.4984, 0.995], ["Te", 0.7099, 0.499, 0.1425], ["Mo", 0.043, 0.3324, 0.0688], ["Te", 0.7113, 0.9988, 0.994], ["Te", 0.7092, 0.9984, 0.1405], ["O", 0.3229, 0.128, 0.6933], ["Hf", 0.7765, 0.6959, 0.5318], ["Hf", 0.3329, 0.7745, 0.5091], ["O", 0.5385, 0.1717, 0.5224], ["O", 0.8514, 0.4169, 0.6816], ["O", 0.2629, 0.8584, 0.2521], ["O", 0.4662, 0.1187, 0.6253], ["O", 0.2899, 0.034, 0.4561], ["Hf", 0.1612, 0.8931, 0.3039], ["Hf", 0.3434, 0.085, 0.5326], ["O", 0.7929, 0.6249, 0.4256], ["O", 0.5529, 0.5835, 0.3563], ["Hf", 0.6215, 0.8818, 0.4673], ["O", 0.3386, 0.9878, 0.7754], ["O", 0.6501, 0.0317, 0.5223], ["O", 0.1413, 0.1873, 0.5154], ["O", 0.8967, 0.089, 0.5465], ["Hf", 0.3951, 0.4929, 0.6913], ["O", 0.161, 0.6031, 0.706], ["O", 0.7313, 0.0586, 0.4309], ["O", 0.312, 0.1933, 0.5939], ["O", 0.7932, 0.3072, 0.5088], ["O", 0.9994, 0.8417, 0.3572], ["O", 0.0516, 0.9654, 0.2609], ["Hf", 0.3468, 0.9321, 0.4024], ["Hf", 0.7498, 0.6952, 0.6655], ["O", 0.7073, 0.7486, 0.251], ["O", 0.7216, 0.2037, 0.613], ["Hf", 0.7628, 0.022, 0.3544], ["Hf", 0.0157, 0.9971, 0.5236], ["O", 0.4927, 0.3121, 0.3602], ["Hf", 0.2915, 0.7293, 0.6564], ["O", 0.4014, 0.264, 0.487], ["O", 0.073, 0.3959, 0.3992], ["O", 0.9492, 0.4265, 0.285], ["O", 0.8101, 0.874, 0.3453], ["O", 0.7923, 0.3097, 0.408], ["Hf", 0.5933, 0.8775, 0.7038], ["O", 0.9771, 0.0209, 0.4443], ["O", 0.0225, 0.5447, 0.4823], ["Hf", 0.9891, 0.4984, 0.7429], ["O", 0.2602, 0.6206, 0.3498], ["O", 0.0674, 0.3272, 0.6031], ["O", 0.521, 0.1242, 0.4049], ["O", 0.2176, 0.2461, 0.4029], ["O", 0.0602, 0.0993, 0.6318], ["O", 0.7791, 0.626, 0.3164], ["Hf", 0.4623, 0.2837, 0.6477], ["O", 0.6082, 0.8441, 0.3856], ["Hf", 0.8908, 0.2514, 0.5629], ["O", 0.6189, 0.3691, 0.5961], ["O", 0.7213, 0.4055, 0.3217], ["O", 0.4541, 0.9079, 0.6534], ["O", 0.0582, 0.9207, 0.7078], ["O", 0.2389, 0.8731, 0.6805], ["O", 0.4527, 0.7175, 0.2715], ["O", 0.1946, 0.7848, 0.354], ["O", 0.8713, 0.1511, 0.656], ["Hf", 0.3438, 0.1951, 0.4067], ["Hf", 0.0455, 0.2344, 0.6926], ["O", 0.9534, 0.814, 0.491], ["O", 0.4898, 0.75, 0.5244], ["Hf", 0.8112, 0.4808, 0.6087], ["O", 0.9951, 0.7245, 0.2676], ["O", 0.6232, 0.0521, 0.7216], ["O", 0.7844, 0.525, 0.5258], ["O", 0.2289, 0.3265, 0.6709], ["O", 0.3932, 0.6288, 0.6383], ["Hf", 0.3291, 0.7652, 0.2989], ["O", 0.4288, 0.4287, 0.6129], ["O", 0.2955, 0.4888, 0.7538], ["O", 0.2475, 0.5956, 0.4756], ["O", 0.81, 0.7258, 0.7466], ["O", 0.6483, 0.3879, 0.4425], ["Hf", 0.8365, 0.9881, 0.6158], ["Hf", 0.7666, 0.2249, 0.6925], ["O", 0.4764, 0.3882, 0.7169], ["O", 0.1553, 0.9729, 0.5646], ["Hf", 0.9213, 0.9214, 0.7583], ["O", 0.6558, 0.9363, 0.6247], ["O", 0.5916, 0.245, 0.7144], ["O", 0.4622, 0.8951, 0.4524], ["O", 0.2262, 0.672, 0.5792], ["O", 0.7326, 0.8007, 0.4746], ["O", 0.2408, 0.7641, 0.8121], ["O", 0.0222, 0.3196, 0.4998], ["O", 0.3779, 0.9376, 0.5509], ["Hf", 0.8821, 0.8011, 0.2884], ["O", 0.6544, 0.542, 0.8061], ["Hf", 0.4308, 0.0384, 0.7062], ["Hf", 0.6026, 0.2188, 0.3348], ["O", 0.5767, 0.6574, 0.7118], ["O", 0.7394, 0.1655, 0.3249], ["Hf", 0.8849, 0.8256, 0.4186], ["O", 0.8743, 0.872, 0.5733], ["Hf", 0.625, 0.6958, 0.7942], ["Hf", 0.8488, 0.4752, 0.4555], ["Hf", 0.2175, 0.2995, 0.5834], ["Hf", 0.4682, 0.594, 0.5657], ["O", 0.4645, 0.6702, 0.8253], ["O", 0.7906, 0.7788, 0.8436], ["Hf", 0.6594, 0.1654, 0.4643], ["Hf", 0.1491, 0.607, 0.4098], ["O", 0.2819, 0.4652, 0.5465], ["O", 0.1055, 0.5064, 0.8102], ["O", 0.0061, 0.1069, 0.7488], ["Hf", 0.9022, 0.5527, 0.3049], ["Hf", 0.6505, 0.4206, 0.7482], ["O", 0.8555, 0.6627, 0.6088], ["Hf", 0.0651, 0.2273, 0.4366], ["O", 0.284, 0.0403, 0.3509], ["Hf", 0.172, 0.022, 0.6459], ["O", 0.9435, 0.1665, 0.3655], ["O", 0.0135, 0.6719, 0.7604], ["Hf", 0.5559, 0.035, 0.5893], ["O", 0.8206, 0.4689, 0.7849], ["Hf", 0.1194, 0.4943, 0.5374], ["O", 0.4426, 0.9151, 0.3387], ["O", 0.5095, 0.1435, 0.2685], ["O", 0.8227, 0.8858, 0.6822], ["O", 0.9609, 0.5468, 0.3799], ["Hf", 0.5887, 0.7394, 0.3187], ["Hf", 0.8697, 0.6557, 0.8113], ["O", 0.6806, 0.9379, 0.2808], ["Hf", 0.6466, 0.4975, 0.3721], ["Hf", 0.5754, 0.3803, 0.5151], ["Hf", 0.1568, 0.8561, 0.7603], ["O", 0.0211, 0.8638, 0.8072], ["Hf", 0.9202, 0.3229, 0.3524], ["O", 0.4124, 0.7646, 0.7306], ["O", 0.576, 0.5453, 0.5152], ["O", 0.6505, 0.6885, 0.598], ["Hf", 0.3059, 0.6374, 0.7881], ["O", 0.6989, 0.8773, 0.7684], ["O", 0.2228, 0.783, 0.4517], ["O", 0.7139, 0.5177, 0.6818], ["O", 0.9497, 0.3106, 0.7337], ["O", 0.9517, 0.448, 0.582], ["O", 0.9165, 0.6419, 0.8864], ["H", 0.7032, 0.8139, 0.2305], ["H", 0.0699, 0.0502, 0.2673], ["H", 0.6238, 0.9644, 0.2673], ["H", 0.4409, 0.0583, 0.2648], ["H", 0.8064, 0.8042, 0.8814], ["H", 0.0899, 0.423, 0.8185], ["H", 0.3147, 0.8458, 0.8192], ["H", 0.9956, 0.6482, 0.8956]]}, "structure_after_r2scan": {"lattice_angstrom": [[12.271, 0.0, 0.0], [-6.135, 10.627, 0.0], [0.0, 0.0, 24.468]], "sites_fractional": [["Mo", 0.2441, 0.6398, 0.0637], ["Te", 0.9066, 0.3078, 0.9886], ["Te", 0.9061, 0.3056, 0.137], ["Mo", 0.4043, 0.9711, 0.0628], ["Te", 0.0759, 0.6398, 0.9924], ["Te", 0.0746, 0.6394, 0.1367], ["Mo", 0.2414, 0.1395, 0.0623], ["Te", 0.9064, 0.8069, 0.9904], ["Te", 0.9055, 0.8058, 0.1367], ["Mo", 0.403, 0.4693, 0.062], ["Te", 0.0728, 0.1401, 0.9899], ["Te", 0.074, 0.1415, 0.1354], ["Mo", 0.5729, 0.8074, 0.0622], ["Te", 0.2396, 0.4736, 0.9885], ["Te", 0.2402, 0.472, 0.1372], ["Mo", 0.5736, 0.3081, 0.0635], ["Te", 0.2389, 0.9719, 0.9887], ["Te", 0.241, 0.9753, 0.1369], ["Mo", 0.7402, 0.638, 0.0632], ["Te", 0.4074, 0.3053, 0.9886], ["Te", 0.4056, 0.3056, 0.1367], ["Mo", 0.9051, 0.9724, 0.0633], ["Te", 0.573, 0.6384, 0.9895], ["Te", 0.5694, 0.6367, 0.1346], ["Mo", 0.7423, 0.1399, 0.0622], ["Te", 0.4064, 0.8062, 0.9888], ["Te", 0.4086, 0.808, 0.137], ["Mo", 0.9044, 0.4711, 0.0635], ["Te", 0.573, 0.1401, 0.9901], ["Te", 0.5742, 0.139, 0.1354], ["Mo", 0.0743, 0.8087, 0.0639], ["Te", 0.7394, 0.4721, 0.9893], ["Te", 0.74, 0.4729, 0.138], ["Mo", 0.0731, 0.3092, 0.0626], ["Te", 0.7406, 0.9726, 0.9885], ["Te", 0.7392, 0.9731, 0.136], ["O", 0.3132, 0.1345, 0.6948], ["Hf", 0.7688, 0.7031, 0.5347], ["Hf", 0.3259, 0.7807, 0.5109], ["O", 0.5292, 0.1781, 0.5237], ["O", 0.8418, 0.4247, 0.6828], ["O", 0.2667, 0.8657, 0.2539], ["O", 0.4575, 0.1245, 0.6279], ["O", 0.2831, 0.0397, 0.4573], ["Hf", 0.1595, 0.8971, 0.3034], ["Hf", 0.3352, 0.0913, 0.5334], ["O", 0.7897, 0.6291, 0.4244], ["O", 0.5521, 0.5913, 0.3566], ["Hf", 0.6154, 0.8894, 0.4688], ["O", 0.3278, 0.9943, 0.7761], ["O", 0.646, 0.0433, 0.5244], ["O", 0.133, 0.1928, 0.5165], ["O", 0.8874, 0.0913, 0.5473], ["Hf", 0.3853, 0.4986, 0.6933], ["O", 0.1491, 0.612, 0.7063], ["O", 0.7234, 0.0658, 0.4326], ["O", 0.3055, 0.2011, 0.5952], ["O", 0.7805, 0.3149, 0.5123], ["O", 0.9952, 0.8467, 0.3591], ["O", 0.0496, 0.9684, 0.2612], ["Hf", 0.3411, 0.9381, 0.4039], ["Hf", 0.7389, 0.6976, 0.6679], ["O", 0.7111, 0.7606, 0.2507], ["O", 0.7117, 0.2127, 0.6155], ["Hf", 0.7563, 0.0288, 0.3563], ["Hf", 0.0059, 0.0029, 0.5254], ["O", 0.4865, 0.3175, 0.3602], ["Hf", 0.2839, 0.7361, 0.6576], ["O", 0.3942, 0.2708, 0.4871], ["O", 0.0684, 0.4011, 0.4007], ["O", 0.9429, 0.4276, 0.2858], ["O", 0.8046, 0.8773, 0.3468], ["O", 0.7904, 0.3174, 0.4124], ["Hf", 0.5876, 0.8802, 0.7038], ["O", 0.9684, 0.025, 0.4457], ["O", 0.0149, 0.5504, 0.4838], ["Hf", 0.9792, 0.5066, 0.7439], ["O", 0.2598, 0.6278, 0.3534], ["O", 0.0596, 0.3323, 0.6041], ["O", 0.5133, 0.1323, 0.4061], ["O", 0.209, 0.2478, 0.404], ["O", 0.0506, 0.1053, 0.6331], ["O", 0.7748, 0.6284, 0.3146], ["Hf", 0.4537, 0.2906, 0.6501], ["O", 0.6056, 0.8506, 0.3875], ["Hf", 0.8797, 0.2559, 0.5638], ["O", 0.6083, 0.3737, 0.597], ["O", 0.7163, 0.4068, 0.3232], ["O", 0.4459, 0.9127, 0.6545], ["O", 0.0435, 0.9248, 0.7073], ["O", 0.2295, 0.8814, 0.6812], ["O", 0.455, 0.7281, 0.274], ["O", 0.1912, 0.7905, 0.3553], ["O", 0.8643, 0.1625, 0.6552], ["Hf", 0.3378, 0.2, 0.407], ["Hf", 0.037, 0.2446, 0.6932], ["O", 0.9429, 0.8183, 0.4936], ["O", 0.4827, 0.7567, 0.5261], ["Hf", 0.7992, 0.4814, 0.6091], ["O", 0.9949, 0.7295, 0.2698], ["O", 0.616, 0.0563, 0.7219], ["O", 0.7767, 0.5324, 0.527], ["O", 0.2208, 0.3323, 0.6716], ["O", 0.3868, 0.6372, 0.6403], ["Hf", 0.3301, 0.7721, 0.3015], ["O", 0.4221, 0.437, 0.6158], ["O", 0.2802, 0.4962, 0.7531], ["O", 0.2398, 0.6013, 0.4777], ["O", 0.8035, 0.7326, 0.7475], ["O", 0.6416, 0.3942, 0.4431], ["Hf", 0.8323, 0.9968, 0.6184], ["Hf", 0.757, 0.2315, 0.6947], ["O", 0.463, 0.392, 0.7203], ["O", 0.1475, 0.9807, 0.5659], ["Hf", 0.908, 0.9269, 0.7596], ["O", 0.6506, 0.9477, 0.6251], ["O", 0.5822, 0.25, 0.7169], ["O", 0.4571, 0.9037, 0.4548], ["O", 0.2191, 0.6785, 0.5806], ["O", 0.7251, 0.8061, 0.4775], ["O", 0.231, 0.7716, 0.8113], ["O", 0.0115, 0.3241, 0.5013], ["O", 0.3705, 0.9447, 0.5521], ["Hf", 0.881, 0.8064, 0.2895], ["O", 0.6465, 0.5504, 0.8082], ["Hf", 0.4225, 0.0437, 0.7078], ["Hf", 0.5904, 0.2207, 0.3339], ["O", 0.5663, 0.6626, 0.7151], ["O", 0.7304, 0.1716, 0.3287], ["Hf", 0.8801, 0.8313, 0.4195], ["O", 0.869, 0.8772, 0.5777], ["Hf", 0.6136, 0.7018, 0.7978], ["Hf", 0.843, 0.4845, 0.4561], ["Hf", 0.2095, 0.3051, 0.5846], ["Hf", 0.4609, 0.6008, 0.5672], ["O", 0.4517, 0.673, 0.8277], ["O", 0.7821, 0.7844, 0.8454], ["Hf", 0.6519, 0.1734, 0.4654], ["Hf", 0.1443, 0.613, 0.4109], ["O", 0.2747, 0.4712, 0.5483], ["O", 0.0945, 0.5147, 0.8111], ["O", 0.9911, 0.1112, 0.7472], ["Hf", 0.8973, 0.5549, 0.3042], ["Hf", 0.637, 0.4247, 0.7515], ["O", 0.8447, 0.664, 0.6123], ["Hf", 0.0585, 0.2334, 0.4378], ["O", 0.2799, 0.0457, 0.3518], ["Hf", 0.1635, 0.0273, 0.6473], ["O", 0.9358, 0.1722, 0.368], ["O", 0.0034, 0.68, 0.7617], ["Hf", 0.549, 0.0427, 0.5909], ["O", 0.8104, 0.4764, 0.7855], ["Hf", 0.111, 0.4998, 0.5389], ["O", 0.4413, 0.9229, 0.3418], ["O", 0.5007, 0.1484, 0.267], ["O", 0.7972, 0.8877, 0.6849], ["O", 0.9557, 0.5484, 0.3797], ["Hf", 0.5921, 0.7484, 0.3192], ["Hf", 0.8601, 0.6617, 0.8134], ["O", 0.682, 0.9485, 0.2819], ["Hf", 0.642, 0.502, 0.3712], ["Hf", 0.5682, 0.3855, 0.5156], ["Hf", 0.1445, 0.8635, 0.7606], ["O", 0.0128, 0.8751, 0.8078], ["Hf", 0.9132, 0.3294, 0.3548], ["O", 0.4043, 0.7703, 0.7318], ["O", 0.5677, 0.5505, 0.5177], ["O", 0.6417, 0.6957, 0.6005], ["Hf", 0.2967, 0.645, 0.7898], ["O", 0.6879, 0.882, 0.772], ["O", 0.2169, 0.7891, 0.4532], ["O", 0.6947, 0.518, 0.6839], ["O", 0.9392, 0.3173, 0.7349], ["O", 0.9429, 0.451, 0.5838], ["O", 0.921, 0.6511, 0.8857], ["H", 0.7078, 0.8252, 0.2291], ["H", 0.0688, 0.0542, 0.2659], ["H", 0.6255, 0.972, 0.2653], ["H", 0.4341, 0.0632, 0.2599], ["H", 0.8027, 0.8146, 0.8825], ["H", 0.0767, 0.4322, 0.8227], ["H", 0.3049, 0.8536, 0.8181], ["H", 0.0037, 0.6683, 0.8963]]}, "definitions": "The barrier for holes is the channel's valence edge less the insulator's, and that for electrons is the insulator's conduction edge less the channel's. By our own rule, the glass's valence edge passes over one filled level for every 20 anions, which in oxides usually puts it 0.2 to 0.7 eV under the highest, and with nitrogen can put it further. Its conduction edge passes over up to as many empty levels that are spread over fewer than ten atoms.", "run_times": ["r²SCAN and HSE06 on the channel in our DFT code, 2 runs (3 to 12 atoms): 17 to 235 s each on 16 vCPUs (AMD EPYC, Intel Xeon).", "melt, quench and vibrations of the glass with PET-MAD, 6 runs (99 atoms): 858 to 1,550 s each on 4 vCPUs (AMD EPYC, Intel Xeon).", "r²SCAN relaxation of the glass in our DFT code, 6 runs (99 atoms): 121 to 575 s each on 16 vCPUs (AMD EPYC, Intel Xeon).", "levels of the glass in our DFT code, once with HSE06 and twice with dielectric-dependent PBE0, 6 runs (99 atoms): 457 to 883 s each on 16 vCPUs (AMD EPYC, Intel Xeon).", "melt and quench of the film with PET-MAD, 16 runs (147 atoms): 1,958 to 2,576 s each on 4 vCPUs (AMD EPYC).", "relaxation of the sheet on the film with PET-MAD and D3, 16 runs (183 atoms): 486 to 861 s each on 4 vCPUs (AMD EPYC).", "r²SCAN+rVV10 relaxation of the stack in our DFT code, 16 runs (183 atoms): 149 to 481 s each on 16 vCPUs (AMD EPYC, Intel Xeon)."]}